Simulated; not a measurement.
{"title": "First ligand exchange, on hydroxylated hexagonal La₂O₃(0001), with 10.0 OH per nm²: Zr(NEtMe)₄ binds at O–H and loses NEtMe as HNEtMe", "sort": "first ligand exchange", "process": "Steps of this sort occur in a precursor's half-cycle of atomic layer deposition. These molecules and this surface are one of many combinations that were calculated for comparison, and need not be a working process.", "equation": "O–H* + Zr(NEtMe)₄ → O–Zr(NEtMe)₃* + HNEtMe", "notation": "A star marks what is bound to the surface. NEtMe is ethylmethylamido.", "surface": "hydroxylated hexagonal La₂O₃(0001), with 10.0 OH per nm²", "molecules": ["Zr(NEtMe)₄, tetrakis(ethylmethylamido)zirconium (TEMAZ)", "HNEtMe, ethylmethylamine"], "series": [{"series": "on several surfaces: Zr(NEtMe)₄ binds at X–H and loses NEtMe as HNEtMe", "what_changes": "the surface", "here": "hydroxylated hexagonal La₂O₃(0001), with 10.0 OH per nm²"}, {"series": "on hydroxylated hexagonal La₂O₃(0001), with 10.0 OH per nm²: M(NEtMe)₄ binds at O–H and loses NEtMe as HNEtMe", "what_changes": "the central atom M", "here": "Zr"}, {"series": "on hydroxylated hexagonal La₂O₃(0001), with 10.0 OH per nm²: ZrL₄ binds at O–H and loses L as HL", "what_changes": "the ligand L", "here": "NEtMe"}, {"series": "on hydroxylated hexagonal La₂O₃(0001), with 10.0 OH per nm²: Zr(NEtMe)₄ loses one NEtMe after another, the first as it arrives from the gas", "what_changes": "the number of ligands already lost", "here": 0}], "method": {"slab": "The slab was cut from the bulk crystal, with 2 layers of five planes, of which the lowest is held. Water was split on it, at places that were sought with the learned potential PET-MAD and ranked in r²SCAN+rVV10. Its top layer is an oxyhydroxide, with one OH in twelve buried. Its back is bare and relaxed. The cell has r²SCAN+rVV10's own lattice constants. The ending has many forms. This is the lowest that a search found in this cell, and an adsorbate may bring about a lower one. For this record DFT relaxed all but the 45 held atoms of the slab's 108 (La₃₆H₁₂O₆₀), in a periodic cell of 11.79 by 11.79 Å at 120° (1.20 nm²) that is 32.5 Å high.", "dft": "Plane-wave PAW DFT in our DFT code, with a cutoff of 540 eV (around which the plane waves fade out), the Γ point alone, Gaussian smearing of 0.01 eV and a dipole correction. Each gas is one molecule in a box, at the same cutoff. Structures were converged on r²SCAN+rVV10's own forces, to 0.03 eV/Å unless a doubt says otherwise, by our optimiser, in which a learned potential only chooses the next point. Each energy is then a single point with a search for lower electronic states, magnetic ones included. The values in HSE06-D3(BJ), rev-vdW-DF2, RPBE and ωB97M-V are such single points on r²SCAN+rVV10's structures, and not those methods' own minima or saddles. RPBE has no dispersion term, so can put a state that dispersion binds, as it does a large adsorbed molecule, far too high.", "search": "Paths were searched with the potential PET-MAD (PET-MAD-S 1.6, learned from r²SCAN without spin), with D3(BJ) added. From 32 choices of reacting atoms it relaxed 213 poses with the bonds half made, tried to climb from 33 of them to saddles, and drove the bonds from 20 other starts, and found 46 paths, repeats included. The choices were of these sorts: at an OH bonded to two La, with that group's own hydrogen; at an OH bonded to three La, with that group's own hydrogen; at an OH bonded to three La, with the proton of a neighbour, an OH bonded to two La; at an OH bonded to two La, with the proton of a neighbour, an OH bonded to three La; at an OH bonded to three La, with that group's own hydrogen, from a start that also touches an OH bonded to three La. A second learned potential made 192 further searches for saddles and relaxed 200 poses of the adsorbed gas. The path that is given began as the second potential's proposal. 8 of the lowest paths were then tried in DFT. The record gives one that runs downhill from the gas if there is one, and otherwise the lowest, preferring those without side reactions. Each saddle has a negative curvature in DFT, and was followed down on both sides. A lower path, or another reaction altogether, may exist. Any barrier between the gas and the path's start wasn't searched for in DFT.", "zero_point_terms": "They are harmonic, from the vibrations of 19 atoms at and around the reacting bonds, with all the others held. Each is for r²SCAN+rVV10's own states, and needn't suit a method whose value is between others. None is given for a value whose free molecule isn't wholly among those atoms.", "warnings": "The optimiser's points go through the program's interface for dynamics, which can warn of a trajectory's energy whenever the search jumps to an unrelated structure. A real change of electronic state at a given structure shows against its single point, and is then listed as a doubt."}, "known_errors": ["This sort of step missed our check against measurements. Against 4 measured apparent activation energies, of silanes with silica's OH and of water with Al–CH₃, with zero-point terms added, r²SCAN+rVV10 was off by 0.27 eV on average (31% of their mean size), and too low in 2. On the same structures the error was 0.26 eV (30%) in HSE06-D3(BJ), 0.28 eV (33%) in rev-vdW-DF2, 0.48 eV (56%) in RPBE. Of 5 differences over 0.3 eV between those cases, r²SCAN+rVV10 had the right sign in 3, and was off by 0.45 eV (55%) on average. One reference was measured in supercritical CO₂, and one is our slope through two measured rates. No barrier of a metal precursor, or on a nitride, was checked. As a rough test of energies, one molecule's ligand exchanges in r²SCAN+rVV10 released this share of a whole cycle's measured heat, which includes the film's condensation: 72% for Al₂O₃.", "In 97 random steps of this kind, searched with one potential, a second search with twice the tries found a path more than 0.1 eV lower, or one with no barrier, in 16, where barriers averaged 0.9 eV. Three slower ones hadn't ended, and neither search can find a mechanism that wasn't among its routes.", "On our structures, mostly of non-metals, VASP's single points repeated 133 of r²SCAN+rVV10's barriers to 0.008 eV on average (1% of their mean size), and 159 reaction energies to 0.012 eV (1%). A finer k-mesh moved such values by under 0.01 eV on average (under 1%), and by 0.17 eV at most.", "Energies are electronic ones, extrapolated to no smearing, with no zero-point, thermal or entropy terms and no spin–orbit coupling. They hold for this slab and coverage, and the slab's size wasn't varied for this case."], "doubts": ["Some of these results are doubtful; see the notes after them."], "reacting_bonds": {"site_and_mechanism": "at an OH bonded to three La, with the proton of a neighbour, an OH bonded to two La", "bonds_to_form": ["H104–N112", "Zr109–O93"], "bonds_to_break": ["O101–H104"], "pairs_that_the_search_drew_together": ["H96–O101"], "bonds_free_to_break_or_stay": ["Zr109–N112", "O93–H96"]}, "outcome": "One saddle was found on the path.", "values": [{"quantity": "barrier", "definition": "The energy of the saddle less that of the path's start.", "eV": {"r²SCAN+rVV10": 0.21, "HSE06-D3(BJ)": 0.21, "rev-vdW-DF2": 0.19, "RPBE": 0.38, "ωB97M-V": 0.34}, "agreement": "The slab's 4 methods with dispersion span 0.15 eV, or 71% of r²SCAN+rVV10's value.", "zero_point_term_to_add_eV": {"r²SCAN+rVV10": -0.1}}, {"quantity": "saddle's energy from the gas", "definition": "The energy of the saddle less that of the reactants apart. It's negative where the saddle lies below the gas's level.", "eV": {"r²SCAN+rVV10": -1.77, "HSE06-D3(BJ)": -2.0, "rev-vdW-DF2": -1.34, "RPBE": 1.58, "ωB97M-V": -1.73}, "agreement": "The slab's 4 methods with dispersion agree on the sign, and span 0.66 eV, or 37% of r²SCAN+rVV10's value. RPBE, without dispersion, has the opposite sign to r²SCAN+rVV10."}, {"quantity": "reverse barrier", "definition": "The energy of the saddle less that of the path's end.", "eV": {"r²SCAN+rVV10": 0.43, "HSE06-D3(BJ)": 0.45, "rev-vdW-DF2": 0.41, "RPBE": 0.45, "ωB97M-V": 0.52}, "agreement": "The slab's 4 methods with dispersion span 0.11 eV, or 26% of r²SCAN+rVV10's value.", "zero_point_term_to_add_eV": {"r²SCAN+rVV10": -0.15}}, {"quantity": "largest rise", "definition": "Each method's own largest rise from one state to a later one, between the reactants and the products, among the states that it calculated. In r²SCAN+rVV10 it's from the path's start to the saddle.", "eV": {"r²SCAN+rVV10": 0.21, "HSE06-D3(BJ)": 0.21, "rev-vdW-DF2": 0.19, "RPBE": 1.58, "ωB97M-V": 0.34}, "agreement": "The slab's 4 methods with dispersion span 0.15 eV, or 71% of r²SCAN+rVV10's value.", "zero_point_term_to_add_eV": {"r²SCAN+rVV10": -0.1}}, {"quantity": "adsorption energy", "definition": "The energy of the path's start less that of the reactants apart. It's negative where the gas binds, before it reacts. Only places near the reacting sites were searched.", "eV": {"r²SCAN+rVV10": -1.98, "HSE06-D3(BJ)": -2.2, "rev-vdW-DF2": -1.54, "RPBE": 1.2, "ωB97M-V": -2.07}, "agreement": "The slab's 4 methods with dispersion agree on the sign, and span 0.66 eV, or 33% of r²SCAN+rVV10's value. RPBE, without dispersion, has the opposite sign to r²SCAN+rVV10."}, {"quantity": "reaction energy", "definition": "The energy of the products apart less that of the reactants apart. It's negative where the step releases energy. The surface after was relaxed from this path's end, and may not be in its lowest form.", "eV": {"r²SCAN+rVV10": -2.33, "HSE06-D3(BJ)": -2.66, "rev-vdW-DF2": -2.03, "RPBE": -0.57, "ωB97M-V": -2.43}, "agreement": "The slab's 4 methods with dispersion agree on the sign, and span 0.63 eV, or 27% of r²SCAN+rVV10's value. RPBE, without dispersion, has the same sign as r²SCAN+rVV10."}, {"quantity": "reaction energy to the lowest product found", "definition": "The same equation's energy, to the lowest product of a separate search over sites and conformers, which a learned potential proposed and DFT relaxed. No path to that product was calculated. This case's series take this value. Its route or site, before it relaxed: at an OH bonded to two La, with the proton of a neighbour, an OH bonded to three La. In it O89 is bonded to H104, La75, La77 and La80; O101 is bonded to Zr109, La80 and La78; H104 is bonded to O89; Zr109 is bonded to O101, N124, N136, N148 and O93.", "eV": {"r²SCAN+rVV10": -2.48, "HSE06-D3(BJ)": -2.83, "rev-vdW-DF2": -2.2, "RPBE": -0.78, "ωB97M-V": -2.57}, "agreement": "The slab's 4 methods with dispersion agree on the sign, and span 0.63 eV, or 25% of r²SCAN+rVV10's value. RPBE, without dispersion, has the same sign as r²SCAN+rVV10."}, {"quantity": "reaction energy before anything leaves", "definition": "The energy of the path's end less that of the reactants apart.", "eV": {"r²SCAN+rVV10": -2.2, "HSE06-D3(BJ)": -2.45, "rev-vdW-DF2": -1.76, "RPBE": 1.13, "ωB97M-V": -2.25}, "agreement": "The slab's 4 methods with dispersion agree on the sign, and span 0.69 eV, or 31% of r²SCAN+rVV10's value. RPBE, without dispersion, has the opposite sign to r²SCAN+rVV10."}, {"quantity": "desorption energy of what leaves", "definition": "The energy of the products apart less that of the path's end. It includes the surface's relaxation afterwards, and no barrier to it was searched for.", "eV": {"r²SCAN+rVV10": -0.14, "HSE06-D3(BJ)": -0.22, "rev-vdW-DF2": -0.28, "RPBE": -1.69, "ωB97M-V": -0.17}, "agreement": "The slab's 4 methods with dispersion agree on the sign, and span 0.14 eV, or 100% of r²SCAN+rVV10's value. RPBE, without dispersion, has the same sign as r²SCAN+rVV10."}], "rate_constants": {"about": "log₁₀ of rates in s⁻¹ over one saddle at one site, by harmonic transition-state theory. Each takes its method's energies, and r²SCAN+rVV10's quantum vibrations of the atoms that the zero-point terms cover, with those under 50 cm⁻¹ raised to that. The spread is that of the methods with dispersion. It isn't the whole error, since tunnelling, other paths, anharmonic motion and the other atoms' entropy are left out. None is given where a barrier is too low for the theory, or from a molecule that the method binds by under 3kT. They haven't been checked against measurements, and aren't rates of growth or etching.", "tables": [{"of": "From the path's start over the saddle. The molecule can desorb instead, so this doesn't rank gases by how readily they react.", "rates": [{"celsius": 100, "log10_per_second": {"r²SCAN+rVV10": 11.2, "HSE06-D3(BJ)": 11.3, "rev-vdW-DF2": 11.4, "RPBE": null, "ωB97M-V": 9.5}, "spread_in_decades": 1.9}, {"celsius": 200, "log10_per_second": {"r²SCAN+rVV10": 11.5, "HSE06-D3(BJ)": 11.6, "rev-vdW-DF2": 11.7, "RPBE": null, "ωB97M-V": 10.2}, "spread_in_decades": 1.5}, {"celsius": 300, "log10_per_second": {"r²SCAN+rVV10": 11.8, "HSE06-D3(BJ)": 11.8, "rev-vdW-DF2": 11.9, "RPBE": null, "ωB97M-V": 10.6}, "spread_in_decades": 1.3}, {"celsius": 400, "log10_per_second": {"r²SCAN+rVV10": 11.9, "HSE06-D3(BJ)": 11.9, "rev-vdW-DF2": 12.0, "RPBE": null, "ωB97M-V": 11.0}, "spread_in_decades": 1.0}]}]}, "states": {"about": "All of these are r²SCAN+rVV10's, unless a key names another method. An atom's number is its place in the cell, and a bonded neighbour is any atom within about 1.3 times the sum of the covalent radii, which at a saddle can be a mere contact. Energies count from the surface before the step, with any arriving gas far away. An imaginary wavenumber is from DFT's curvature along a direction that the optimiser's model gave, so its size is a lower limit. Stiff vibrations are the harmonic ones above 1300 cm⁻¹, of the atoms around the reacting bonds alone. A slab's gap and edges are those of the whole thin slab at its k-points, surface states and underside included, so they aren't the material's own. Where a molecule has no bound empty level, its LUMO is a state of its box. The dipole is the whole cell's, and is positive where its positive end is on top.", "in_order": [{"state": "the surface before the step", "is": "a minimum", "lengths_Å": {"O101–H104": 0.96, "H96–O101": 2.12, "O93–H96": 0.97}, "stiff_vibrations_per_cm": [3706, 3829], "bonded_neighbours_Å": {"O93": "H96 0.97, La74 2.48, La78 2.57", "H96": "O93 0.97", "O101": "H104 0.96, La80 2.48, La78 2.50", "H104": "O101 0.96"}, "bader_charges_e": {"O93": -1.32, "H96": 0.56, "O101": -1.28, "H104": 0.52}, "gap_eV": {"r²SCAN+rVV10": 3.76, "HSE06-D3(BJ)": 4.39}, "band_edges_from_the_vacuum_eV": {"r²SCAN+rVV10": {"highest_filled": -4.61, "lowest_empty": -0.85}, "HSE06-D3(BJ)": {"highest_filled": -5.22, "lowest_empty": -0.83}}, "dipole_e_Å": 0.69}, {"state": "the arriving gas", "is": "a molecule of ZrC₁₂H₃₂N₄", "lengths_Å": {"Zr109–N112": 2.06}, "bonded_neighbours_Å": {"Zr109": "N124 2.05, N112 2.06, N148 2.07, N136 2.08", "N112": "C113 1.45, C111 1.45, Zr109 2.06"}, "bader_charges_e": {"Zr109": 2.36, "N112": -1.26}, "homo_lumo_gap_eV": {"r²SCAN+rVV10": 3.95, "HSE06-D3(BJ)": 4.72}}, {"state": "the path's start", "is": "a minimum", "energy_eV": -1.98, "lengths_Å": {"H104–N112": 2.29, "Zr109–O93": 2.28, "O101–H104": 0.96, "H96–O101": 3.45, "Zr109–N112": 2.15, "O93–H96": 0.96}, "bonded_neighbours_Å": {"O93": "H96 0.96, Zr109 2.28, La74 2.57, La78 2.78", "H96": "O93 0.96", "O101": "H104 0.96, Zr109 2.34, La78 2.54, La80 2.61", "H104": "O101 0.96", "Zr109": "N124 2.14, N112 2.15, N136 2.17, N148 2.26, O93 2.28, O101 2.34", "N112": "C113 1.44, C111 1.45, Zr109 2.15"}, "bader_charges_e": {"O93": -1.29, "H96": 0.54, "O101": -1.3, "H104": 0.55, "Zr109": 2.52, "N112": -1.24, "sum over the atoms from the gas": -0.06}, "gap_eV": {"r²SCAN+rVV10": 2.79, "HSE06-D3(BJ)": 3.55}, "dipole_e_Å": 0.01, "other_bonds_since_the_reactants": "O101–Zr109 formed"}, {"state": "the saddle", "is": "a saddle", "energy_eV": -1.77, "lengths_Å": {"H104–N112": 1.34, "Zr109–O93": 2.23, "O101–H104": 1.16, "H96–O101": 3.47, "Zr109–N112": 2.46, "O93–H96": 0.96}, "angles_deg": {"O101–H104–N112": 149, "Zr109–N112–H104": 67, "N112–Zr109–O93": 135, "H96–O93–Zr109": 112}, "imaginary_wavenumber_per_cm": 748, "bonded_neighbours_Å": {"O93": "H96 0.96, Zr109 2.23, La74 2.59, La78 2.69", "H96": "O93 0.96", "O101": "H104 1.16, Zr109 2.18, La78 2.53, La80 2.59", "H104": "O101 1.16, N112 1.34, Zr109 2.30", "Zr109": "N124 2.13, N136 2.15, N148 2.23, N112 2.46, O101 2.18, O93 2.23, H104 2.30", "N112": "H104 1.34, C113 1.45, C111 1.46, Zr109 2.46"}, "bader_charges_e": {"O93": -1.28, "H96": 0.55, "O101": -1.35, "H104": 0.55, "Zr109": 2.5, "N112": -1.21}, "gap_eV": {"r²SCAN+rVV10": 2.9, "HSE06-D3(BJ)": 3.6}, "dipole_e_Å": 0.28, "other_bonds_since_the_reactants": "O101–Zr109 formed"}, {"state": "the path's end", "is": "a minimum", "energy_eV": -2.2, "lengths_Å": {"H104–N112": 1.02, "Zr109–O93": 2.19, "O101–H104": 1.98, "H96–O101": 3.56, "Zr109–N112": 3.02, "O93–H96": 0.96}, "bonded_neighbours_Å": {"O93": "H96 0.96, Zr109 2.19, La74 2.58, La78 2.73", "H96": "O93 0.96", "O101": "Zr109 1.98, La80 2.57, La78 2.57", "H104": "N112 1.02", "Zr109": "O101 1.98, O93 2.19, N124 2.16, N136 2.17, N148 2.24", "N112": "H104 1.02, C113 1.45, C111 1.46"}, "bader_charges_e": {"O93": -1.29, "H96": 0.56, "O101": -1.32, "H104": 0.4, "Zr109": 2.5, "N112": -1.1}, "gap_eV": {"r²SCAN+rVV10": 2.78, "HSE06-D3(BJ)": 3.48}, "dipole_e_Å": 0.29, "other_bonds_since_the_reactants": "O101–Zr109 formed"}, {"state": "the surface after the step", "is": "a minimum", "lengths_Å": {"Zr109–O93": 2.23, "H96–O101": 3.56, "O93–H96": 0.96}, "stiff_vibrations_per_cm": [3787], "bonded_neighbours_Å": {"O93": "H96 0.96, Zr109 2.23, La74 2.54, La78 2.66", "H96": "O93 0.96", "O101": "Zr109 1.94, La80 2.52, La78 2.53", "Zr109": "O101 1.94, O93 2.23, N124 2.12, N136 2.14, N148 2.20"}, "bader_charges_e": {"O93": -1.31, "H96": 0.56, "O101": -1.3, "Zr109": 2.49}, "gap_eV": {"r²SCAN+rVV10": 3.26, "HSE06-D3(BJ)": 3.93}, "band_edges_from_the_vacuum_eV": {"r²SCAN+rVV10": {"highest_filled": -4.39, "lowest_empty": -1.13}, "HSE06-D3(BJ)": {"highest_filled": -4.97, "lowest_empty": -1.04}}, "dipole_e_Å": 0.33, "other_bonds_since_the_reactants": "O101–Zr109 formed"}, {"state": "the leaving gas", "is": "a molecule of C₃H₉N", "lengths_Å": {"H104–N112": 1.01}, "bonded_neighbours_Å": {"H104": "N112 1.01", "N112": "H104 1.01, C113 1.45, C111 1.45"}, "bader_charges_e": {"H104": 0.33, "N112": -1.03}, "homo_lumo_gap_eV": {"r²SCAN+rVV10": 5.15, "HSE06-D3(BJ)": 5.6}}]}, "structures": {"about": "Positions in Å of the reacting groups and the atoms that hold them, with the vacuum along +z. The slab is periodic in its plane, so two bonded atoms may be printed a cell apart. The minima and saddles are r²SCAN+rVV10's.", "the path's start": "La74 2.04 8.00 15.96; La78 0.02 10.99 15.77; La80 -2.03 7.99 15.95; O93 1.36 9.66 17.80; H96 2.21 10.08 17.96; O101 -1.22 9.79 17.64; H104 -2.06 10.15 17.97; Zr109 0.01 9.90 19.63; C110 -3.71 11.60 21.17; C111 -2.45 10.76 21.40; N112 -2.04 9.97 20.25; C113 -3.02 8.95 19.96; H114 -3.59 12.22 20.27; H115 -4.60 10.97 21.02; H116 -3.90 12.25 22.02; H117 -2.61 10.12 22.28; H118 -1.64 11.44 21.66; H119 -2.65 8.27 19.19; H120 -3.25 8.33 20.85; H121 -4.00 9.35 19.62; C122 0.57 8.63 23.64; C123 1.42 9.07 22.44; N124 0.83 10.10 21.60; C125 0.77 11.33 22.37; H126 -0.43 8.34 23.30; H127 0.47 9.41 24.39; H128 1.03 7.77 24.13; H129 2.39 9.44 22.83; H130 1.65 8.20 21.83; H131 0.17 11.22 23.29; H132 0.32 12.14 21.80; H133 1.77 11.66 22.69; C134 -0.99 5.71 20.04; C135 -0.39 6.96 20.69; N136 0.44 7.77 19.81; C137 1.73 7.15 19.61; H138 -0.21 5.03 19.66; H139 -1.63 5.97 19.19; H140 -1.59 5.15 20.77; H141 -1.21 7.57 21.08; H142 0.19 6.64 21.57; H143 2.41 7.86 19.13; H144 1.68 6.25 18.96; H145 2.19 6.83 20.55; C146 3.06 11.84 19.83; C147 1.83 12.74 19.79; N148 0.61 12.06 19.38; C149 -0.47 13.03 19.47; H150 3.93 12.39 20.21; H151 3.33 11.47 18.83; H152 2.88 10.99 20.48; H153 2.02 13.61 19.13; H154 1.71 13.19 20.79; H155 -0.38 13.83 18.71; H156 -0.49 13.55 20.45; H157 -1.44 12.54 19.36", "the saddle": "La74 2.00 8.00 15.92; La78 0.01 11.00 15.75; La80 -2.07 8.00 15.97; O93 1.24 9.68 17.74; H96 2.06 10.15 17.89; O101 -1.38 9.91 17.57; H104 -2.24 10.14 18.31; Zr109 -0.22 9.96 19.41; C110 -4.92 11.35 19.58; C111 -3.48 11.29 20.10; N112 -2.66 10.21 19.58; C113 -3.16 8.92 20.01; H114 -4.97 11.45 18.50; H115 -5.49 10.46 19.85; H116 -5.44 12.21 20.01; H117 -3.52 11.25 21.20; H118 -3.00 12.25 19.86; H119 -2.57 8.12 19.55; H120 -3.09 8.79 21.10; H121 -4.21 8.73 19.73; C122 0.10 9.03 23.71; C123 0.73 9.64 22.46; N124 -0.20 10.24 21.52; C125 -0.91 11.33 22.17; H126 -0.69 8.32 23.44; H127 -0.34 9.80 24.35; H128 0.85 8.50 24.30; H129 1.47 10.39 22.80; H130 1.30 8.87 21.94; H131 -1.67 10.98 22.89; H132 -1.43 11.95 21.44; H133 -0.22 11.99 22.73; C134 -0.84 5.82 20.18; C135 -0.31 7.13 20.77; N136 0.44 7.96 19.82; C137 1.78 7.43 19.67; H138 -0.04 5.20 19.78; H139 -1.54 6.00 19.36; H140 -1.36 5.24 20.96; H141 -1.14 7.71 21.17; H142 0.33 6.89 21.63; H143 2.37 8.08 19.01; H144 1.79 6.42 19.23; H145 2.30 7.37 20.64; C146 2.99 11.17 20.01; C147 1.92 12.24 20.09; N148 0.74 11.97 19.28; C149 -0.15 13.11 19.41; H150 3.80 11.40 20.71; H151 3.43 11.09 19.01; H152 2.60 10.19 20.29; H153 2.36 13.21 19.80; H154 1.62 12.36 21.15; H155 0.09 13.92 18.70; H156 -0.14 13.55 20.42; H157 -1.20 12.83 19.22", "the path's end": "La74 2.02 8.00 15.90; La78 0.01 11.00 15.78; La80 -2.04 8.03 16.02; O93 1.35 9.66 17.74; H96 2.20 10.09 17.90; O101 -1.35 9.88 17.66; H104 -2.97 10.47 18.64; Zr109 -0.20 9.93 19.27; C110 -5.40 11.61 19.37; C111 -4.03 11.57 20.05; N112 -3.15 10.48 19.65; C113 -3.60 9.18 20.09; H114 -5.31 11.78 18.29; H115 -5.96 10.69 19.53; H116 -5.99 12.44 19.77; H117 -4.16 11.50 21.14; H118 -3.51 12.52 19.88; H119 -2.99 8.40 19.60; H120 -3.46 9.08 21.17; H121 -4.66 8.96 19.86; C122 -0.13 9.04 23.57; C123 0.47 9.71 22.33; N124 -0.51 10.23 21.38; C125 -1.34 11.22 22.05; H126 -0.87 8.29 23.29; H127 -0.61 9.76 24.23; H128 0.66 8.55 24.15; H129 1.14 10.52 22.68; H130 1.11 8.99 21.81; H131 -2.08 10.77 22.73; H132 -1.89 11.82 21.33; H133 -0.73 11.91 22.66; C134 -0.95 5.77 20.05; C135 -0.47 7.10 20.64; N136 0.38 7.89 19.75; C137 1.73 7.36 19.75; H138 -0.12 5.14 19.74; H139 -1.58 5.93 19.17; H140 -1.53 5.22 20.80; H141 -1.34 7.71 20.92; H142 0.06 6.90 21.58; H143 2.38 7.99 19.14; H144 1.78 6.34 19.33; H145 2.15 7.31 20.77; C146 2.91 11.22 20.05; C147 1.82 12.28 20.08; N148 0.69 11.98 19.22; C149 -0.32 13.00 19.42; H150 3.69 11.46 20.78; H151 3.40 11.16 19.07; H152 2.53 10.23 20.31; H153 2.27 13.26 19.81; H154 1.48 12.39 21.12; H155 -0.18 13.88 18.76; H156 -0.33 13.38 20.46; H157 -1.33 12.62 19.25"}, "notes_on_the_results": {"doubts": ["The products apart lie below the path's end, so the surface or the molecule has rearranged, and the desorption energy is no plain binding energy.", "In the saddle the molecule comes within 2.8 Å of its periodic image, so the values are those of a crowded layer."]}, "run_times": ["search for the step's paths with the learned potential PET-MAD and D3(BJ) (157 atoms): 10,156 s on 16 vCPUs (AMD EPYC).", "first guesses at the step's saddles with the learned potential PET-MAD and D3(BJ) (157 atoms): 1,240 s on 16 vCPUs (AMD EPYC).", "searches for saddles and their ends with a learned potential, and not DFT, 3 runs (157 atoms): 42 to 247 s each on one shared H100.", "turning groups about their bonds, with no energies: 4 s on 4 vCPUs (AMD EPYC).", "relaxations with a learned potential, and not DFT, 2 runs (144 to 157 atoms): 48 to 55 s each on one shared H100.", "checks of the proposed structures with the learned potential PET-MAD and D3(BJ), 2 runs (157 atoms): 105 to 2,101 s each on 8 vCPUs (AMD EPYC).", "r²SCAN+rVV10 relaxation in our DFT code, with the learned potential PET-MAD choosing the steps, 11 runs (108 to 157 atoms): 69 to 367 s each on 16 vCPUs (AMD EPYC, Intel Xeon).", "r²SCAN+rVV10 single point in our DFT code, with a search for lower electronic states, 14 runs (108 to 157 atoms): 85 to 261 s each on 16 vCPUs (AMD EPYC, Intel Xeon, Intel Xeon 6975P-C).", "r²SCAN+rVV10 relaxation of a molecule in our DFT code, with the learned potential PET-MAD choosing the steps (49 atoms): 73 s on 16 vCPUs (AMD EPYC).", "r²SCAN+rVV10 single point of a molecule in our DFT code, with a search for lower electronic states (49 atoms): 75 s on 16 vCPUs (AMD EPYC).", "r²SCAN+rVV10 search for saddles and their ends in our DFT code, with the learned potential PET-MAD choosing the steps (157 atoms): 1,560 s on 16 vCPUs (AMD EPYC).", "search for the lowest product with the learned potential PET-MAD and D3(BJ) (157 atoms): 1,297 s on 16 vCPUs (AMD EPYC).", "r²SCAN+rVV10 relaxation of a molecule in our DFT code, with the learned potential PET-MAD choosing the steps, 2 runs (13 atoms): 31 to 41 s each on 8 vCPUs (AMD EPYC).", "r²SCAN+rVV10 single point of a molecule in our DFT code, with a search for lower electronic states, 2 runs (13 atoms): 27 to 44 s each on 8 vCPUs (AMD EPYC, AMD EPYC 9755).", "rev-vdW-DF2 single point in our DFT code, with a search for lower electronic states, 2 runs (108 to 144 atoms): 62 to 140 s each on 16 vCPUs (AMD EPYC, AMD EPYC 9755).", "RPBE single point in our DFT code, with a search for lower electronic states, 2 runs (108 to 144 atoms): 112 to 178 s each on 16 vCPUs (Intel Xeon).", "HSE06-D3(BJ) single point in our DFT code, with a search for lower electronic states (144 atoms): 27 s on one H100.", "ωB97M-V single point in our DFT code, with a search for lower electronic states (144 atoms): 36 s on one H100.", "rev-vdW-DF2 single point of a molecule in our DFT code, with a search for lower electronic states (49 atoms): 63 s on 16 vCPUs (Intel Xeon).", "RPBE single point of a molecule in our DFT code, with a search for lower electronic states (49 atoms): 28 s on 16 vCPUs (AMD EPYC).", "HSE06-D3(BJ) single point of a molecule in our DFT code, with a search for lower electronic states (49 atoms): 13 s on one H200.", "ωB97M-V single point of a molecule in our DFT code, with a search for lower electronic states (49 atoms): 23 s on one H200.", "rev-vdW-DF2 single point of a molecule in our DFT code, with a search for lower electronic states (13 atoms): 27 s on 8 vCPUs (Intel Xeon).", "RPBE single point of a molecule in our DFT code, with a search for lower electronic states (13 atoms): 16 s on 8 vCPUs (Intel Xeon).", "HSE06-D3(BJ) single point of a molecule in our DFT code, with a search for lower electronic states (13 atoms): 33 s on 8 vCPUs (Intel Xeon).", "ωB97M-V single point of a molecule in our DFT code, with a search for lower electronic states (13 atoms): 69 s on 8 vCPUs (AMD EPYC).", "HSE06-D3(BJ) single point in our DFT code, with a search for lower electronic states (108 atoms): 346 s on 16 vCPUs (AMD EPYC).", "ωB97M-V single point in our DFT code, with a search for lower electronic states (108 atoms): 1,806 s on 16 vCPUs (Intel Xeon).", "rev-vdW-DF2 single points on 4 structures in our DFT code, with a search for lower electronic states (157 atoms): 389 s on 16 vCPUs (Intel Xeon).", "RPBE single points on 4 structures in our DFT code, with a search for lower electronic states (157 atoms): 505 s on 16 vCPUs (Intel Xeon).", "HSE06-D3(BJ) single points on 4 structures in our DFT code, with a search for lower electronic states (157 atoms): 100 s on one H100.", "ωB97M-V single points on 4 structures in our DFT code, with a search for lower electronic states (157 atoms): 156 s on one H100.", "r²SCAN+rVV10 force constants by finite differences in our DFT code, 6 runs (49 to 157 atoms): 534 to 3,488 s each on 16 vCPUs (AMD EPYC, AMD EPYC 9755, Intel Xeon).", "r²SCAN+rVV10 force constants by finite differences in our DFT code (13 atoms): 217 s on 8 vCPUs (AMD EPYC)."]}